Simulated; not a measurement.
{"subject": "A step of wet etching: the Si–Si bond of Si(OH)–Si at a corner of a ten-atom cage cut from silicon and capped with H, as on a (111) face, attacked in water by OH⁻ with N(CH₃)₄⁺, with 3 further water molecules", "context": "The cluster is a free molecule that stands for one site of silicon, with no lattice to hold it. The etchant is met in concentrated TMAH. Clusters and etchants are crossed systematically, so this needn't be a workable etch, and one step's rate isn't a film's etch rate.", "cluster_smiles": "O[Si:1]12[SiH2][SiH]3[SiH2][SiH]([SiH2][SiH]([SiH2]3)[SiH2:2]1)[SiH2]2", "etchant_smiles": "[OH-:3].C[N+](C)(C)C", "numbered_atoms": "1 is the centre, 2 leaves it, and 3 or an atom like it attacks. Protons on N, O, S and halogens are free to move, so the names are of the starting forms.", "total_charge": 0, "method": {"search": "A learned potential (OrbMol-v2), with a correction for the solvent that we fitted to DFT, searched at random for the complexes, intermediates and saddles, with protons passing directly or by way of the other molecules. It kept only paths on which the named etchant breaks the named bond, though a water may bind the centre too, and which leave the cluster's other bonds whole. So an attack by another of the molecules, on another bond or on a capping group may be faster. Most of that search ran on a quicker network that we taught to copy the potential, which then refined the lowest. All structures are closed shells, so no path by way of radicals, or of the solid's own electrons and holes, was searched.", "structures_and_vibrations": "B3LYP-D4 in PySCF, in a C-PCM continuum of water with SMD's radii (but at least 2 Å for metals), then converged the lowest candidates, followed each saddle downhill to both its ends by relaxations in short steps, and gave the vibrations, by differences of its forces. Its basis is def2-SVP on H to F, and def2-TZVP on heavier atoms without the main groups' f functions, with diffuse functions on N, chalcogens and halogens. Every structure, vibration and energy here is from DFT or beyond. ", "energies": "Final energies are single points by PySCF, in the def2-TZVPD basis with density fitting, in SMD's continuum of water at 25 °C, with SMD18's radii for Br and I and at least 2 Å for each metal. Elements past Kr have def2's scalar-relativistic core potentials, and there is no other relativity, no spin–orbit coupling and no counterpoise correction. The second continuum is C-PCM, with 1.2 times the van der Waals radii (1.32 Å for H, and at least 2.4 Å for metals) and no surface tensions. The values in a vacuum are on the same structures. There most ions with two or more negative charges don't bind their last electrons, which only the basis holds in. CCSD(T) is a composite estimate of its basis limit in a vacuum, with ωB97M-V's solvation energy added: Hartree–Fock in quadruple zeta, MP2's correlation extrapolated from triple and quadruple zeta (both by PySCF), and Psi4's DLPNO-CCSD(T) less its local MP2 in triple zeta, with its normal cut-offs, but for a tight one on pairs and looser ones on triples. The bases are jun-cc-pV(n+d)Z for H, B to F and Al to Cl, cc-pwCVnZ for the d block, and aug-cc-pwCVnZ less its highest diffuse shell for the heavier p block, with core potentials from Cu on. The d block's outer cores and the heavier p block's d shells are correlated, and other cores are frozen. On 14 small reactions of ours, the local approximation was 0.014 eV (0.6% of their mean size) from canonical CCSD(T) on average, and at most 0.04 eV (3%), and bound every complex a little too weakly.", "charges_and_bond_orders": "Charges, Wiberg's bond orders (both in intrinsic atomic orbitals) and frontier levels are ωB97M-V's in SMD. Atoms are numbered by their lines in that point's own structure, and angles are in degrees.", "free_energies": "A free energy adds to each method's energy the zero-point and thermal terms of a rigid rotor and harmonic oscillator, with Grimme's free-rotor entropy for soft modes, at 1 mol/L. Each state is the lowest arrangement that was found for it, with no symmetry number or entropy of conformers, so values are for one bond. Changes of conformer and of hydrogen bonds, the moves of protons away from an intermediate's centre or within the reactants' and products' complexes, and a metal's uptake of water are all taken to be fast.", "barriers_and_rates": "The barrier is the largest rise in free energy along the path, from the separate reactants, their complex, or any intermediate that is reached before that rise's top. B3LYP-D4, with estimated thermal terms, judges which minima off the path are so reached. But where such a minimum seemed deep enough to raise the barrier, and its way in lay within about 30 kJ/mol of that top, ωB97M-V at 25 °C settles it for all methods. Every method's barrier is along the path that is lowest by ωB97M-V, which needn't be its own lowest. Rates are Eyring's, with no tunnelling or recrossing. The continuum is that of pure water at 25 °C at every temperature, which is a rough stand-in for a hot or concentrated bath, and its own entropy is counted in the energy. Bringing molecules together costs a gas's entropy here, so a barrier from the separate reactants probably grows too fast with temperature, by roughly 15 kJ/mol in 100 K, and these rates give no reliable activation energy."}, "known_errors": "These calculations missed their check against measurements, in every method. On 31 measured rates of molecules in water, ωB97M-V's barriers are 13 kJ/mol (17%) off on average, which is over a hundredfold in rate. It orders 49 of 53 clearly different pairs of molecules' rates rightly, but its differences are about as far off as the measured ones are large. Against 19 etch rates of Si, Ge and their compounds, each taken as one site's barrier, it's 27 kJ/mol (30%) off, and orders only 16 of 21 clear pairs rightly, so it doesn't predict selectivities. Its 22 activation energies are 30 kJ/mol (51%) too low on average. No molecule tested an oxidation, fluoride's attack on Si, or any bond of Si or Ge but Si–O, and nothing tested HfO₂, ZrO₂, a low-k film or any III–V compound but AlN. For Si–Si and Si–H bonds, ωB97M-V's barriers are 4 kJ/mol (5%) off on average against five etch rates of silicon, in baths with no oxidant. Water's own path also runs in such a bath, so a barrier above water's doesn't mean that this etchant slows the step. In our own tests, three new searches in place of the one, with an earlier and less thorough way of following them up, moved 102 barriers by 4 kJ/mol (6%) on average, 13 of them by over 10, and by at most 26. Converging and vibrating the structures again in a triple-zeta basis on every atom moved 21 smaller cases' barriers by 1.2 kJ/mol (1.4%) on average, and by at most 4. The forces leave out the grid's response. Adding it, on a finer grid, moved 34 structures' free energies by 0.3 kJ/mol on average (0.4% of a typical barrier), and by at most 3.", "separate_reactants": {"about": "The zero of every level is the cluster alone at 1 mol/L, and the etchant together with its waters at 1 mol/L, each in the continuum. That leaves out the coming together of C₄H₁₂N⁺ and OH⁻ from a dilute bath, whose free energy is +6 kJ/mol by ωB97M-V at 1 mol/L, from three waters round each.", "cluster": {"centre": "Si2", "centre's_charge": 0.55, "centre's_neighbours": [{"atoms": "Si2–Si10", "group": "SiH₂(Si), which leaves", "length_ang": 2.346, "bond_order": 0.97, "charge": 0.21}, {"atoms": "Si2–O1", "group": "OH", "length_ang": 1.681, "bond_order": 0.74, "charge": -0.9, "hydrogen_bonds_accepted": 0, "angle_from_the_leaving_atom": 106}, {"atoms": "Si2–Si3", "group": "SiH₂(Si)", "length_ang": 2.354, "bond_order": 0.95, "charge": 0.19, "angle_from_the_leaving_atom": 109}, {"atoms": "Si2–Si11", "group": "SiH₂(Si)", "length_ang": 2.354, "bond_order": 0.95, "charge": 0.19, "angle_from_the_leaving_atom": 109}], "highest_filled_eV": -9.051, "lowest_empty_eV": 0.163}, "etchant_with_its_waters": {"molecules": "C₄H₁₂N⁺ + OH⁻ + 3 H₂O", "highest_filled_eV": -9.823}}, "mechanism": "direct: no adduct of the new group was found to lie on the path", "lowest_path_found": [{"point": "the reactants' complex", "molecules": "Si₁₀H₁₅O⁻ + C₄H₁₂N⁺ + 4 H₂O", "free_energy_at_25_C_kJ_per_mol": {"ωB97M-V": -25.9, "PBE0-D3(BJ)": -27.2, "r²SCAN-D4": -27.2, "LC-ωPBE-D3(BJ)": -23.0, "ωB97M-V in C-PCM": -29.3}, "energy_without_thermal_terms_by_ωB97M-V_kJ_per_mol": -93.3, "centre": "Si2", "centre's_charge": 0.61, "centre's_neighbours": [{"atoms": "Si2–Si10", "group": "SiH₂(Si), which leaves", "length_ang": 2.362, "bond_order": 0.92, "charge": 0.15}, {"atoms": "Si2–O1", "group": "O", "length_ang": 1.62, "bond_order": 0.89, "charge": -1.01, "hydrogen_bonds_accepted": 3, "angle_from_the_leaving_atom": 111}, {"atoms": "Si2–Si3", "group": "SiH₂(Si)", "length_ang": 2.366, "bond_order": 0.92, "charge": 0.16, "angle_from_the_leaving_atom": 105}, {"atoms": "Si2–Si11", "group": "SiH₂(Si)", "length_ang": 2.363, "bond_order": 0.92, "charge": 0.16, "angle_from_the_leaving_atom": 111}]}, {"point": "saddle 1", "what": "Between the two ends of its descents, Si2–O12 forms, Si2–Si10 breaks and H50 moves from O12 to O18.", "unstable_mode_per_cm": "511i", "that_mode_mostly_changes": ["O18–H50", "O12–H50"], "free_energy_at_25_C_kJ_per_mol": {"ωB97M-V": 42.2, "PBE0-D3(BJ)": 45.1, "r²SCAN-D4": 40.6, "LC-ωPBE-D3(BJ)": 50.8, "ωB97M-V in C-PCM": 34.4}, "energy_without_thermal_terms_by_ωB97M-V_kJ_per_mol": -21.5, "centre": "Si2", "centre's_charge": 0.7, "centre's_neighbours": [{"atoms": "Si2–Si10", "group": "SiH₂(Si), which leaves", "length_ang": 2.447, "bond_order": 0.8, "charge": 0.07}, {"atoms": "Si2–O1", "group": "OH", "length_ang": 1.675, "bond_order": 0.73, "charge": -0.91, "hydrogen_bonds_accepted": 0, "angle_from_the_leaving_atom": 90}, {"atoms": "Si2–Si3", "group": "SiH₂(Si)", "length_ang": 2.355, "bond_order": 0.93, "charge": 0.18, "angle_from_the_leaving_atom": 96}, {"atoms": "Si2–Si11", "group": "SiH₂(Si)", "length_ang": 2.356, "bond_order": 0.92, "charge": 0.17, "angle_from_the_leaving_atom": 96}, {"atoms": "Si2–O12", "group": "OH₂", "length_ang": 2.175, "bond_order": 0.25, "charge": -0.81, "hydrogen_bonds_accepted": 0, "angle_from_the_leaving_atom": 177}], "other_changing_bonds": [{"atoms": "O12–H50", "length_ang": 1.149, "bond_order": 0.49}, {"atoms": "O18–H50", "length_ang": 1.287, "bond_order": 0.37}]}, {"point": "intermediate 1", "what": "an intermediate with the bond broken and a new group on the centre", "molecules": "Si₁₀H₁₇O₂⁻ + C₄H₁₂N⁺ + 3 H₂O", "free_energy_at_25_C_kJ_per_mol": {"ωB97M-V": -6.2, "PBE0-D3(BJ)": 4.6, "r²SCAN-D4": 1.6, "LC-ωPBE-D3(BJ)": 18.5, "ωB97M-V in C-PCM": -16.9}, "energy_without_thermal_terms_by_ωB97M-V_kJ_per_mol": -67.7, "centre": "Si2", "centre's_charge": 1.09, "centre's_neighbours": [{"atoms": "Si2–Si10", "group": "SiH₂(Si), which leaves", "length_ang": 4.231, "bond_order": 0, "charge": -0.31}, {"atoms": "Si2–O1", "group": "OH", "length_ang": 1.658, "bond_order": 0.73, "charge": -0.89, "hydrogen_bonds_accepted": 1, "angle_from_the_leaving_atom": 42}, {"atoms": "Si2–Si3", "group": "SiH₂(Si)", "length_ang": 2.373, "bond_order": 0.91, "charge": 0.14, "angle_from_the_leaving_atom": 80}, {"atoms": "Si2–Si11", "group": "SiH₂(Si)", "length_ang": 2.359, "bond_order": 0.92, "charge": 0.15, "angle_from_the_leaving_atom": 101}, {"atoms": "Si2–O12", "group": "OH", "length_ang": 1.662, "bond_order": 0.77, "charge": -0.89, "hydrogen_bonds_accepted": 1, "angle_from_the_leaving_atom": 147}]}, {"point": "saddle 2", "what": "Between the two ends of its descents, H37 moves from O12 to Si10.", "unstable_mode_per_cm": "995i", "that_mode_mostly_changes": ["O12–H37", "Si10–H37"], "free_energy_at_25_C_kJ_per_mol": {"ωB97M-V": 9.0, "PBE0-D3(BJ)": 14.7, "r²SCAN-D4": 4.1, "LC-ωPBE-D3(BJ)": 28.6, "ωB97M-V in C-PCM": 1.7}, "energy_without_thermal_terms_by_ωB97M-V_kJ_per_mol": -46.8, "centre": "Si2", "centre's_charge": 1.13, "centre's_neighbours": [{"atoms": "Si2–Si10", "group": "SiH₂(Si), which leaves", "length_ang": 4.142, "bond_order": 0, "charge": -0.09}, {"atoms": "Si2–O1", "group": "OH", "length_ang": 1.686, "bond_order": 0.69, "charge": -0.88, "hydrogen_bonds_accepted": 1, "angle_from_the_leaving_atom": 142}, {"atoms": "Si2–Si3", "group": "SiH₂(Si)", "length_ang": 2.366, "bond_order": 0.89, "charge": 0.12, "angle_from_the_leaving_atom": 102}, {"atoms": "Si2–Si11", "group": "SiH₂(Si)", "length_ang": 2.377, "bond_order": 0.89, "charge": 0.12, "angle_from_the_leaving_atom": 83}, {"atoms": "Si2–O12", "group": "OH", "length_ang": 1.619, "bond_order": 0.85, "charge": -0.96, "hydrogen_bonds_accepted": 1, "angle_from_the_leaving_atom": 40}], "other_changing_bonds": [{"atoms": "Si10–H37", "length_ang": 1.836, "bond_order": 0.55}, {"atoms": "O12–H37", "length_ang": 1.243, "bond_order": 0.37}], "other_imaginary_modes_counted_as_real_per_cm": ["23i"]}, {"point": "the products' complex", "molecules": "Si₁₀H₁₇O₂⁻ + C₄H₁₂N⁺ + 3 H₂O", "free_energy_at_25_C_kJ_per_mol": {"ωB97M-V": -95.8, "PBE0-D3(BJ)": -68.2, "r²SCAN-D4": -85.1, "LC-ωPBE-D3(BJ)": -74.5, "ωB97M-V in C-PCM": -101.8}, "energy_without_thermal_terms_by_ωB97M-V_kJ_per_mol": -160.4, "centre": "Si2", "centre's_charge": 1.11, "centre's_neighbours": [{"atoms": "Si2–Si10", "group": "SiH₃(Si), which leaves", "length_ang": 5.959, "bond_order": 0, "charge": 0.41}, {"atoms": "Si2–O1", "group": "OH", "length_ang": 1.672, "bond_order": 0.7, "charge": -0.91, "hydrogen_bonds_accepted": 0}, {"atoms": "Si2–Si3", "group": "SiH₂(Si)", "length_ang": 2.371, "bond_order": 0.87, "charge": 0.11}, {"atoms": "Si2–Si11", "group": "SiH₂(Si)", "length_ang": 2.364, "bond_order": 0.89, "charge": 0.13}, {"atoms": "Si2–O12", "group": "O", "length_ang": 1.602, "bond_order": 0.97, "charge": -1.05, "hydrogen_bonds_accepted": 2}]}], "barrier": {"at_25_C_kJ_per_mol": {"ωB97M-V": 68.1, "PBE0-D3(BJ)": 72.3, "r²SCAN-D4": 67.9, "LC-ωPBE-D3(BJ)": 73.8, "ωB97M-V in C-PCM": 63.7}, "range_over_the_methods_kJ_per_mol": 10.1, "that_range_as_percent_of_ωB97M-V's_barrier": 15, "by_ωB97M-V_it_runs": "from the reactants' complex to saddle 1", "its_parts_by_ωB97M-V_kJ_per_mol": {"energy_in_a_vacuum": 63.7, "the_continuum": 8.2, "zero_point_energy": -9.9, "thermal_enthalpy": -4.7, "minus_T_times_entropy": 10.8}, "the_same_rise_by_the_structures'_B3LYP-D4_kJ_per_mol": 83.2}, "rates": [{"celsius": 25, "barrier_by_ωB97M-V_kJ_per_mol": 68.1, "log10_of_the_rate_per_second_with_1_mol_per_L_of_etchant_with_its_parts_together": {"ωB97M-V": 0.9, "PBE0-D3(BJ)": 0.1, "r²SCAN-D4": 0.9, "LC-ωPBE-D3(BJ)": -0.1, "ωB97M-V in C-PCM": 1.6}}, {"celsius": 80, "barrier_by_ωB97M-V_kJ_per_mol": 69.5, "log10_of_the_rate_per_second_with_1_mol_per_L_of_etchant_with_its_parts_together": {"ωB97M-V": 2.6, "PBE0-D3(BJ)": 2.0, "r²SCAN-D4": 2.6, "LC-ωPBE-D3(BJ)": 1.7, "ωB97M-V in C-PCM": 3.2}}], "net_reaction": {"about": "That bond's reaction with the neutral reagent, between separate molecules in the continuum with no explicit water, each at 1 mol/L but for water, which is pure. Against eight measured equilibria, ωB97M-V's net reactions are 28 kJ/mol (109%) too favourable for the four in which HF replaces a borate's OH, and 6 (47%) off on average for the rest.", "smiles": "O + O[Si]12[SiH2][SiH]3[SiH2][SiH]([SiH2][SiH]([SiH2]3)[SiH2]1)[SiH2]2 >> O[Si]1(O)[SiH2][SiH]2[SiH2][SiH]([SiH3])[SiH2][SiH]([SiH2]2)[SiH2]1", "free_energy_at_25_C_kJ_per_mol": {"ωB97M-V": -58.8, "PBE0-D3(BJ)": -37.1, "r²SCAN-D4": -52.6, "LC-ωPBE-D3(BJ)": -41.7, "CCSD(T)": -49.3, "ωB97M-V in C-PCM": -61.9}, "energy_without_thermal_terms_by_ωB97M-V_kJ_per_mol": -76.6}, "other_saddles_or_held_points": {"about": "These are the structures' own B3LYP-D4 energies, with no thermal terms, above the reactants' complex. None is on the paths above.", "list": [{"between": ["the reactants' complex", "an adduct"], "is_a_saddle": true, "energy_kJ_per_mol": 71.5, "changing_bonds_ang": ["Si–O 2.46"]}]}, "starts_in_the_search": 9334, "series": ["A bond at a corner of a ten-atom cage cut from silicon and capped with H, as on a (111) face, in which what changes is the centre's groups", "Si–Si bonds of a centre with OH in cages cut from silicon, in which what changes is the site", "M(OH)–M′ in a ten-atom cage, as on a (111) face, in which what changes is the elements", "Si(OH)–Si at a corner of a ten-atom cage cut from silicon and capped with H, as on a (111) face with each etchant"], "structures_ang": {"the separate cluster": ["O -0.204 -1.137 -3.693", "Si -0.153 -0.662 -2.081", "Si -1.852 0.890 -1.586", "Si -1.662 1.619 0.638", "Si -1.861 -0.221 2.080", "Si -0.174 -1.782 1.607", "Si 1.921 -0.771 1.915", "Si 2.133 1.068 0.473", "Si 0.438 2.621 0.945", "Si 1.940 0.347 -1.755", "Si -0.368 -2.497 -0.622", "H -1.012 -1.572 -4.009", "H -1.753 2.056 -2.509", "H -3.186 0.258 -1.796", "H -2.740 2.609 0.932", "H -3.199 -0.854 1.909", "H -1.745 0.231 3.494", "H -0.305 -2.957 2.518", "H 2.060 -0.318 3.327", "H 3.004 -1.756 1.640", "H 3.468 1.706 0.664", "H 0.571 3.803 0.047", "H 0.571 3.095 2.350", "H 3.023 -0.627 -2.067", "H 2.088 1.509 -2.676", "H 0.688 -3.506 -0.920", "H -1.691 -3.151 -0.827"], "the reactants' complex": ["O 0.153 -0.743 2.077", "Si -1.041 -0.210 1.120", "Si -3.147 -0.189 2.198", "Si -4.868 0.593 0.799", "Si -5.038 -0.755 -1.114", "Si -2.978 -0.780 -2.235", "Si -2.413 1.398 -2.899", "Si -2.330 2.806 -1.024", "Si -4.399 2.776 0.081", "Si -0.681 2.027 0.453", "Si -1.343 -1.603 -0.766", "O 1.414 -3.019 1.709", "C 4.328 -0.585 -2.419", "N 3.210 0.001 -1.611", "C 2.806 -0.969 -0.541", "C 3.670 1.278 -0.974", "C 2.041 0.282 -2.507", "O -0.225 -1.321 4.643", "O 3.593 -1.781 3.002", "O 2.285 0.691 2.645", "H 2.891 -2.323 2.576", "H -3.512 -1.559 2.667", "H -3.106 0.678 3.413", "H -6.170 0.582 1.530", "H -6.111 -0.230 -2.005", "H -5.412 -2.147 -0.732", "H -3.078 -1.655 -3.441", "H -1.085 1.388 -3.576", "H -3.412 1.909 -3.880", "H -2.018 4.199 -1.462", "H -4.353 3.704 1.247", "H -5.480 3.251 -0.828", "H -0.679 2.902 1.663", "H 0.651 2.196 -0.193", "H -0.077 -1.801 -1.522", "H -1.778 -2.955 -0.302", "H 0.951 -3.681 2.241", "H 5.175 -0.780 -1.751", "H 4.611 0.136 -3.195", "H 3.976 -1.518 -2.874", "H 1.991 -0.528 0.043", "H 3.672 -1.158 0.102", "H 2.471 -1.896 -1.018", "H 2.841 1.691 -0.389", "H 4.523 1.054 -0.323", "H 3.966 1.975 -1.767", "H 2.356 0.999 -3.275", "H 1.230 0.702 -1.903", "H 1.722 -0.660 -2.968", "H -0.091 -1.099 3.677", "H 0.653 -1.583 4.955", "H 0.883 -2.172 1.825", "H 3.232 -0.869 2.940", "H 1.440 0.191 2.424", "H 2.090 1.159 3.469"], "saddle 1": ["O -0.637 -1.401 -1.011", "Si -1.296 -0.640 0.328", "Si -3.589 -0.961 0.756", "Si -4.531 0.735 2.086", "Si -3.179 1.154 3.954", "Si -1.085 1.949 3.260", "Si -1.364 3.871 1.947", "Si -2.578 3.269 0.035", "Si -4.718 2.680 0.790", "Si -1.547 1.412 -0.981", "Si 0.052 0.316 2.007", "O -0.975 -2.495 1.416", "C 2.711 -0.350 -1.228", "N 2.904 -0.144 -2.701", "C 1.700 -0.637 -3.444", "C 3.093 1.318 -2.976", "C 4.115 -0.901 -3.156", "O 1.291 -3.384 1.488", "O 3.425 -1.862 1.925", "O 0.829 -3.738 -1.063", "H -0.179 -2.272 -0.933", "H -3.923 -2.276 1.379", "H -4.313 -0.929 -0.552", "H -5.885 0.303 2.544", "H -3.009 -0.097 4.747", "H -3.835 2.156 4.843", "H -0.268 2.281 4.467", "H -0.022 4.403 1.573", "H -2.065 4.937 2.718", "H -2.685 4.449 -0.877", "H -5.325 3.784 1.588", "H -5.629 2.411 -0.360", "H -2.322 1.169 -2.242", "H -0.217 1.918 -1.457", "H 0.639 -0.654 2.975", "H 1.207 1.010 1.363", "H 3.136 -1.141 2.502", "H 3.606 0.009 -0.707", "H 2.563 -1.419 -1.041", "H 1.831 0.216 -0.910", "H 0.826 -0.069 -3.107", "H 1.868 -0.485 -4.517", "H 1.567 -1.702 -3.223", "H 2.199 1.852 -2.635", "H 3.233 1.454 -4.055", "H 3.978 1.664 -2.429", "H 3.957 -1.966 -2.946", "H 4.244 -0.739 -4.232", "H 4.987 -0.528 -2.605", "H 0.092 -2.917 1.485", "H 1.305 -4.177 2.043", "H -1.511 -3.218 1.055", "H 2.604 -2.423 1.787", "H 1.112 -3.688 -0.096", "H 1.616 -3.506 -1.577"], "intermediate 1": ["O 1.175 -0.558 0.571", "Si 0.135 -0.514 1.861", "Si -0.756 -2.678 2.251", "Si -2.928 -3.114 1.459", "Si -4.312 -1.245 1.757", "Si -3.433 0.546 0.523", "Si -3.250 -0.039 -1.747", "Si -2.199 -2.080 -2.264", "Si -3.069 -3.702 -0.808", "Si 0.158 -2.053 -2.080", "Si -1.480 1.193 1.648", "O 1.041 -0.053 3.176", "C 0.238 1.929 -2.002", "N 1.655 2.402 -1.874", "C 2.584 1.332 -2.365", "C 1.843 3.641 -2.694", "C 1.957 2.702 -0.436", "O 3.220 -1.544 3.627", "O 2.028 2.556 3.167", "O 3.830 -1.084 1.003", "H 0.882 -1.077 -0.262", "H 0.190 -3.705 1.725", "H -0.809 -2.863 3.733", "H -3.464 -4.245 2.278", "H -4.407 -0.867 3.197", "H -5.688 -1.577 1.291", "H -4.380 1.699 0.612", "H -4.662 -0.063 -2.240", "H -2.593 1.092 -2.466", "H -2.799 -2.430 -3.599", "H -4.513 -3.980 -1.071", "H -2.354 -4.999 -1.009", "H 0.450 -1.338 -3.391", "H 0.372 -3.481 -2.563", "H -0.871 2.400 1.026", "H -1.906 1.577 3.027", "H 1.820 -0.629 3.420", "H 0.120 1.016 -1.408", "H -0.429 2.715 -1.630", "H 0.034 1.720 -3.059", "H 3.614 1.695 -2.266", "H 2.349 1.123 -3.415", "H 2.433 0.434 -1.756", "H 2.882 3.973 -2.590", "H 1.620 3.404 -3.741", "H 1.156 4.411 -2.322", "H 1.270 3.483 -0.092", "H 2.995 3.045 -0.364", "H 1.813 1.785 0.145", "H 3.551 -1.489 2.694", "H 3.016 -2.481 3.770", "H 1.668 1.641 3.188", "H 1.244 3.123 3.123", "H 4.069 -1.854 0.465", "H 2.887 -0.896 0.775"], "saddle 2": ["O 1.517 -2.928 0.980", "Si 0.497 -1.611 1.242", "Si -1.570 -2.070 0.188", "Si -3.371 -0.795 0.994", "Si -3.583 -1.343 3.265", "Si -1.739 -0.474 4.423", "Si -1.890 1.864 4.293", "Si -1.732 2.696 2.104", "Si -3.279 1.543 0.758", "Si 0.500 2.529 1.358", "Si 0.263 -1.393 3.598", "O 1.259 -0.348 0.573", "C 0.224 1.325 -4.465", "N 0.538 0.863 -3.075", "C 1.762 1.571 -2.576", "C 0.788 -0.616 -3.082", "C -0.620 1.168 -2.173", "O 2.321 -3.584 -1.664", "O 4.177 -1.570 -2.284", "O 3.853 -0.143 0.010", "H 1.284 -3.767 1.409", "H -1.940 -3.490 0.469", "H -1.457 -1.939 -1.291", "H -4.600 -1.254 0.277", "H -4.836 -0.766 3.832", "H -3.661 -2.823 3.422", "H -1.843 -0.865 5.863", "H -0.823 2.473 5.140", "H -3.194 2.240 4.917", "H -2.273 4.094 2.173", "H -4.656 2.016 1.093", "H -3.069 1.878 -0.680", "H 0.527 3.518 0.214", "H 1.228 3.292 2.443", "H 0.349 -2.767 4.180", "H 1.422 -0.628 4.145", "H 0.978 0.808 0.933", "H -0.668 0.793 -4.815", "H 0.038 2.405 -4.438", "H 1.082 1.099 -5.109", "H 1.567 2.650 -2.584", "H 2.599 1.326 -3.240", "H 1.970 1.229 -1.557", "H -0.120 -1.120 -3.432", "H 1.627 -0.822 -3.756", "H 1.030 -0.931 -2.062", "H -1.505 0.643 -2.551", "H -0.373 0.822 -1.164", "H -0.787 2.251 -2.173", "H 2.046 -3.349 -0.754", "H 2.968 -2.886 -1.913", "H 3.849 -1.004 -2.998", "H 4.080 -1.022 -1.462", "H 4.355 -0.532 0.742", "H 2.893 -0.254 0.262"], "the products' complex": ["O -0.123 0.529 0.487", "Si 1.170 1.584 0.582", "Si 0.443 3.375 1.957", "Si -1.776 3.846 1.365", "Si -1.919 4.488 -0.887", "Si -0.948 2.869 -2.281", "Si -2.156 0.855 -2.126", "Si -3.557 0.680 -0.251", "Si -3.009 1.869 1.699", "Si -3.876 -1.575 0.310", "Si 1.259 2.441 -1.619", "O 2.529 0.920 1.108", "C 2.133 -2.554 0.242", "N 1.306 -2.931 -0.951", "C 1.632 -4.334 -1.364", "C 1.605 -1.994 -2.081", "C -0.148 -2.837 -0.598", "O -0.281 -1.105 2.688", "O 2.359 -0.667 3.166", "O 4.368 0.103 -0.586", "H -2.647 -2.133 0.927", "H 0.466 3.031 3.411", "H 1.286 4.597 1.794", "H -2.377 4.923 2.208", "H -3.350 4.684 -1.264", "H -1.231 5.796 -1.084", "H -1.022 3.353 -3.693", "H -3.062 0.762 -3.310", "H -1.239 -0.310 -2.215", "H -4.886 1.207 -0.688", "H -4.310 2.216 2.346", "H -2.295 0.983 2.658", "H -4.203 -2.393 -0.890", "H -4.989 -1.725 1.287", "H 2.063 3.697 -1.684", "H 1.863 1.487 -2.596", "H 2.571 -0.154 3.959", "H 1.907 -1.517 0.509", "H 3.191 -2.653 -0.024", "H 1.879 -3.228 1.068", "H 2.696 -4.383 -1.624", "H 1.013 -4.594 -2.231", "H 1.412 -5.004 -0.524", "H 0.996 -2.284 -2.945", "H 2.672 -2.066 -2.321", "H 1.354 -0.976 -1.765", "H -0.364 -1.805 -0.307", "H -0.739 -3.117 -1.478", "H -0.350 -3.520 0.234", "H -0.262 -0.056 1.271", "H 0.658 -0.972 2.983", "H 2.463 -0.022 2.389", "H -0.825 -0.658 3.353", "H 3.662 0.424 0.057", "H 4.982 0.847 -0.667"]}, "run_times": ["search by a learned potential (OrbMol-v2) plus a model of solvation (55 atoms): 2,240 s on 32 vCPUs (AMD EPYC).", "convergence of saddles, with the descents to their ends, by B3LYP-D4 in C-PCM water, in PySCF, 5 runs (55 atoms): 2,074 to 9,016 s each on 32 vCPUs (AMD EPYC).", "relaxation of the lowest candidates by B3LYP-D4 in C-PCM water, in PySCF, 3 runs (55 atoms): 3,204 to 5,507 s each on 32 vCPUs (AMD EPYC, Intel Xeon).", "vibrations by B3LYP-D4 in C-PCM water, in PySCF, 27 runs (27 to 55 atoms): 783 to 8,862 s each on 32 vCPUs (AMD EPYC, Intel Xeon).", "search by a learned potential (OrbMol-v2) plus a model of solvation, 3 runs (27 to 30 atoms): 60 to 2,044 s each on 16 vCPUs (AMD EPYC, Intel Xeon).", "relaxation of the lowest candidates by B3LYP-D4 in C-PCM water, in PySCF, 2 runs (27 to 30 atoms): 78 to 766 s each on 16 vCPUs (AMD EPYC).", "relaxation of the lowest candidates by B3LYP-D4 in C-PCM water, in PySCF (28 atoms): 419 s on 8 vCPUs (AMD EPYC).", "vibrations by B3LYP-D4 in C-PCM water, in PySCF (28 atoms): 659 s on 16 vCPUs (AMD EPYC).", "search by a learned potential (OrbMol-v2) plus a model of solvation (3 atoms): 10 s on 4 vCPUs (AMD EPYC).", "relaxation of the lowest candidates by B3LYP-D4 in C-PCM water, in PySCF (3 atoms): 17 s on 4 vCPUs (AMD EPYC).", "vibrations by B3LYP-D4 in C-PCM water, in PySCF (3 atoms): 7 s on 4 vCPUs (AMD EPYC).", "def2-TZVPD single points in PySCF, in four functionals in SMD water, and in ωB97M-V also in C-PCM and a vacuum, 5 runs (55 atoms): 1,323 to 3,646 s each on 32 vCPUs (AMD EPYC, Intel Xeon).", "def2-TZVPD single points in PySCF, in four functionals in SMD water, and in ωB97M-V also in C-PCM and a vacuum, 2 runs (27 to 30 atoms): 598 to 897 s each on 8 vCPUs (AMD EPYC).", "def2-TZVPD single points in PySCF, in four functionals in SMD water, and in ωB97M-V also in C-PCM and a vacuum, 2 runs (3 to 28 atoms): 18 to 758 s each on 4 vCPUs (AMD EPYC)."]}